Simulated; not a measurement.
{"formula": "TlCuSn2S4", "space_group": "Cmcm", "property": "relaxed structure and formation energy", "method": {"name": "r²SCAN", "program": "our DFT code", "known_error": "On compounds other than oxides and halides in our tests, it missed measured formation enthalpies by 0.06 eV per atom and volumes by 1.6% on average. Its competing phases and elements may have used any of our builds. Put on one zero, their energies agreed within 0.13 meV per atom in nine of ten, but about one magnetic run in fifty ended in another state."}, "notes": ["A learned potential took the relaxation's first steps, and DFT finished it. No distortion of lower symmetry was looked for, except any that an order of spins or orbitals brings, so the crystal may be unstable against one.", "The values with spin–orbit coupling rest on a further run, with no atom moved. All the others leave it out. In our tests on six compounds, our DFT code and VASP differed by 0.01 eV per atom on average in the coupling's effect on the formation energy.", "The hull is built from a list of measured and predicted phases of these elements, in the same method. Most of those were relaxed by a learned potential and then loosely by DFT, which in a few left the potential's cell as it was.", "In our tests the cohesive energies of 22 transition metals missed by 0.4 eV per atom on average, and a compound carries its elements' errors in proportion.", "Without spin–orbit coupling, which lowers free atoms of Tl, Pb, Bi and Po, the cohesive energy is too high.", "The states at the Fermi level are averaged over about 0.1 eV.", "A label such as S1 counts that element's sites, in the structure's order.", "The formation energy is relative to hcp Tl, fcc Cu, grey Sn and orthorhombic S₈.", "Our list of phases has no other structure of this formula, so none was compared.", "r²SCAN puts Cu's and Ag's filled d levels too high, so such a compound's gap is typically 0.6 to 1.1 eV too narrow, and can close."], "structure": {"cell": {"a": 3.966, "b": 13.073, "c": 14.103}, "sites": [["Tl", "4c", 0, 0.0995, 0.25], ["Cu", "4c", 0, 0.8243, 0.25], ["Sn", "8f", 0, 0.3679, 0.0574], ["S", "4a", 0, 0, 0], ["S", "4c", 0, 0.4112, 0.25], ["S", "8f", 0, 0.2611, 0.6055]], "relaxed_in": "r²SCAN", "before_relaxation": {"source": "a calculated one from the Alexandria database", "space_group": "Cmcm", "cell": {"a": 4.004, "b": 13.208, "c": 14.257}, "sites": [["Tl", "4c", 0, 0.099, 0.25], ["Cu", "4c", 0, 0.8254, 0.25], ["Sn", "8f", 0, 0.368, 0.0561], ["S", "4a", 0, 0, 0], ["S", "4c", 0, 0.4107, 0.25], ["S", "8f", 0, 0.2596, 0.6061]]}}, "values": {"formation_energy_eV_per_atom": -0.421, "energy_above_hull_meV_per_atom": 59, "cohesive_energy_eV_per_atom": 3.46, "band_gap_eV": 0.0, "states_at_fermi_level_per_eV_per_atom": 0.07, "unenhanced_sommerfeld_coefficient_mJ_per_K2_per_mol_of_atoms": 0.17, "density_g_per_cm3": 5.76, "volume_Å3_per_atom": 22.85, "magnetic_order": "none", "formation_energy_with_spin_orbit_eV_per_atom": -0.396, "band_gap_with_spin_orbit_eV": 0.0, "states_at_fermi_level_with_spin_orbit_per_eV_per_atom": 0.07, "dimensions_of_bonding": 3, "is_polar": false, "nearest_neighbours_Å": {"Cu–S": 2.29, "Sn–S": 2.69, "Tl–S": 3.16}, "neighbours": {"Tl": "8 S (2 at 3.16, 4 at 3.38 and 2 at 3.76 Å) and 3 Cu (2 at 3.54 and 1 at 3.60 Å) [1 more S at 4.07 Å]", "Cu": "4 S (2 at 2.29 and 2 at 2.32 Å), 4 Sn at 3.41 Å and 3 Tl (2 at 3.54 and 1 at 3.60 Å) [CuS₄ tetrahedron, angles 104 to 123°]", "Sn": "6 S (3 at 2.69, 2 at 2.75 and 1 at 2.77 Å) [SnS₆ octahedron, angles 83 to 99°]", "S1": "4 Sn at 2.75 Å and 2 Tl at 3.76 Å", "S2": "2 Cu at 2.29 Å (120° apart), 2 Sn at 2.77 Å and 2 Tl at 3.16 Å", "S3": "1 Cu at 2.32 Å, 3 Sn at 2.69 Å and 2 Tl at 3.38 Å"}, "shortest_distances_of_other_pairs_Å": {"Sn–Sn": 3.81, "Tl–Tl": 3.97, "Cu–Cu": 3.97}, "lowest_mixture_of_other_formulas": [{"formula": "Tl2SnS3", "space_group": "Pnma", "share_of_atoms": 0.375, "formation_energy_eV_per_atom": -0.513, "structure_is_from": "our own calculations"}, {"formula": "Cu3SnS4", "space_group": "I-42m", "share_of_atoms": 0.333, "formation_energy_eV_per_atom": -0.435, "structure_is_from": "Alexandria"}, {"formula": "SnS", "space_group": "Pnma", "share_of_atoms": 0.292, "formation_energy_eV_per_atom": -0.488, "structure_is_from": "the Materials Project"}], "energy_above_that_mixture_meV_per_atom": 59}, "notes_on_the_results": {"notes": ["Through its 8 S, Tl shares faces with 2 Tl, edges with 3 Cu and 10 Sn, and corners with 2 Tl, 2 Cu and 4 Sn. Through its 4 S, Cu shares edges with 3 Tl and 4 Sn, and corners with 2 Tl, 2 Cu (Cu–S–Cu 120°) and 2 Sn. Through its 6 S, Sn shares edges with 5 Tl, 2 Cu and 5 Sn, and corners with 2 Tl, 1 Cu and 3 Sn (Sn–S–Sn 156 to 180°).", "The Tl₂SnS₃ in the mixture lies 11 meV per atom below a measured form, which is in space group C2/m (COD 1540278).", "No lower state came from starting with parallel spins.", "It has no gap, as the valence and conduction bands overlap, by at least 0.35 eV.", "With spin–orbit coupling it has no gap, as the valence and conduction bands overlap by at least 0.35 eV. Without it there is none, as they overlap by at least 0.35 eV. The two overlaps come from different k-points, so a change in them needn't all be the coupling's."]}, "run_times": {"relaxation_and_ground_state": ["The learned potential PET-MAD, first guess at the structure, which DFT may not use (16 atoms): 22 s on 4 vCPUs (AMD EPYC).", "Our DFT code, r²SCAN single point, 2 runs (16 atoms): 7 s (96 k-points, light settings) and 11 s (24 k-points, spin-polarised) on 4 vCPUs (AMD EPYC).", "Our DFT code, r²SCAN single point, 2 runs (16 atoms, 96 k-points, spin-polarised, light settings): 5 to 8 s each on 16 vCPUs (AMD EPYC).", "Our DFT code, r²SCAN relaxation, 2 runs (16 atoms): 13 s (180 k-points, 7 steps) and 16 s (324 k-points, 3 steps) on 16 vCPUs (AMD EPYC).", "Our DFT code, r²SCAN single point with band energies, 4 runs (16 atoms, 180 k-points): from 7 s (bands at 20 k-points) to 37 s (bands at 124 k-points) on 16 vCPUs, summing to 78 s.", "Our DFT code, r²SCAN single point with density of states (16 atoms, 54 k-points, 432-point k-mesh for the density of states): 55 s on 16 vCPUs (Intel Xeon).", "Our DFT code, r²SCAN+SOC single point with density of states (16 atoms, 54 k-points, 432-point k-mesh for the density of states): 4.8 min on 16 vCPUs (Intel Xeon).", "Our DFT code, r²SCAN+SOC single point with band energies (16 atoms, 54 k-points, bands at 11 k-points): 12 s on 16 vCPUs (AMD EPYC).", "Together these used 2.1 vCPU-hours."]}}